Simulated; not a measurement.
{"material": "amorphous SiO₂/largely crystalline HfO₂ with an oxide layer of 50% Al and 50% Mg", "family": "dipole layers between amorphous silica and largely crystalline hafnia", "design": {"dopant": "Al", "codopant": "Mg", "share": 50}, "added_cations_1e14_per_cm2": {"Al": 3.63, "Mg": 3.63}, "method": "Learned potentials made this structure. NEP89 quenched the two films, and PET-MAD relaxed them, and then, with every mass set to 25 u, melted the middle of the stack at 5000 K, held it at 3200 K for 4.5 ps, cooled it to 1400 K in 9 ps and then to 100 K, and relaxed it. r²SCAN at 500 eV (PAW, Γ point, dipole correction) then relaxed it for up to 12 steps, towards 0.12 eV/Å. Atoms tagged 0 stayed where the potentials put them, and those tagged 2 moved as one body. The undoped stacks' and crystalline oxides' values were calculated beforehand in the DFT code, with the same PAW files. A threshold shift is the vacuum step of a blank, which is the same stack with a layer of HfO₂, less this stack's.", "check_against_measurements": "This method missed its check: for six elements, differences between mean shifts were 0.32 V off, where 0.25 was allowed and predicting no change gives 0.44. That supports a large change's direction, and not its size. The other quantities are unchecked. Measured with Al alone, in other stacks: +40 mV for each 10¹⁴/cm² (Suarez-Segovia et al., IEEE Electron Device Letters), and +0.12 V for 0.56 nm of its oxide (Zheng et al., IEEE Transactions on Electron Devices, 2022).", "limits": "There is no silicon channel, gate metal or fixed charge, and the layer was put at the interface by hand. The potentials have no explicit long-range electrostatics. PET-MAD's energies favour large dipoles more than r²SCAN's do, so it probably exaggerates differences between layers. The slab's free faces can set its gap. The melt's height is fixed by an assumed volume for each oxide, which the added thickness mostly repeats.", "note": "This is one small glass. Its step scatters from glass to glass by 0.6 to 1.2 V, depending on the layer, so only the mean of many is a prediction. A state's shares are as the DFT code divides it among the atoms, and another division would give other shares.", "zero_of_the_shifts": "The blank only adds HfO₂ to HfO₂, which should shift nothing, yet its vacuum step lies 0.26 ± 0.05 V from that of the stack with no layer, for an unknown cause. So the zero of these shifts is unsure by about that much, and those from the blank were mostly more negative than the measured ones.", "threshold_shift_of_all_cells_V": {"mean": -0.264, "standard_error": 0.083, "cells": 128, "mean_from_the_stack_with_no_layer": 0.0}, "r2SCAN": {"vacuum_step_hafnia_less_silica_eV": -0.413, "slab_gap_eV": 3.914, "highest_filled_state_shares": {"O": 0.95, "Si": 0.0, "Hf": 0.05, "Al": 0.0, "Mg": 0.0}, "lowest_empty_state_shares": {"O": 0.4, "Si": 0.0, "Hf": 0.6, "Al": 0.0, "Mg": 0.0}, "threshold_shift_V": -0.689, "largest_force_left_eV_per_angstrom": 0.071, "dopants": {"Al": {"effective_coordination_number": 3.97, "oxygen_bond_angstrom": 1.768, "share_of_its_oxygens_on_Si": 0.47, "share_of_its_oxygens_on_Hf": 0.6}, "Mg": {"effective_coordination_number": 3.86, "oxygen_bond_angstrom": 2.008, "share_of_its_oxygens_on_Si": 0.53, "share_of_its_oxygens_on_Hf": 0.59}}, "Si_O_Si_bridges": 41, "oxygens_on_one_Si": 14, "O_O_bonds": 0}, "structure_from_the_learned_potentials": {"cell_angstrom": [10.5, 10.5, 28.0], "elements": "O Si O Si O O Si Si O Si O Si O O O O Si O O O O Si Si O O O Si O O O O O Si O O O O Si O O O O Si O O Si Si Si O O O Si O O Si O O O O O O Si Si O O O O O Si Si Si Si O O O O O Hf O Hf O Hf O O O O Hf O O O Hf O O O Hf Hf O O O O O Hf O O O Hf O O O O O Hf Hf Hf Hf Hf Hf O O Hf O O O O Hf Hf O Hf O O Hf O Hf O O O O Hf Hf Hf O O O O O Al Al Al Al O Mg O O Mg Mg Mg O O O O O O", "tags": "110001111000001110101000011001101010100010010100000011001001111111111100121211121111221212211211111221221222122112122122212212122222111122121211111111111111111111", "positions_angstrom": [[4.25, 9.529, 17.416], [7.472, 3.75, 10.678], [5.775, 4.204, 5.38], [0.482, 7.724, 6.023], [7.397, 4.171, 7.39], [2.833, 3.596, 9.782], [5.444, 10.103, 10.823], [4.13, 7.364, 11.591], [6.662, 3.555, 12.001], [7.151, 4.893, 5.943], [1.87, 5.605, 8.259], [2.647, 4.184, 8.269], [4.549, 8.046, 6.281], [10.038, 4.964, 7.255], [7.096, 2.665, 9.497], [7.236, 5.193, 9.974], [6.354, 6.464, 9.647], [0.224, 9.252, 5.479], [7.477, 7.675, 9.617], [6.677, 8.81, 7.394], [5.761, 0.614, 11.969], [1.114, 0.074, 5.932], [10.056, 5.0, 5.624], [2.691, 8.866, 8.184], [0.391, 0.531, 7.3], [9.1, 3.826, 11.026], [2.107, 3.221, 11.17], [0.072, 7.45, 7.599], [1.223, 1.496, 5.15], [10.253, 5.869, 9.772], [9.944, 10.477, 11.807], [8.544, 4.627, 5.119], [2.751, 9.281, 9.728], [0.797, 4.043, 5.143], [1.153, 4.486, 11.57], [3.434, 2.932, 5.434], [6.669, 10.039, 9.738], [5.918, 7.465, 6.912], [4.088, 4.281, 7.534], [10.306, 6.548, 5.141], [2.369, 3.397, 14.692], [8.363, 1.619, 7.485], [0.286, 5.98, 8.279], [1.206, 1.906, 11.163], [2.669, 10.062, 5.985], [8.786, 7.425, 17.035], [9.507, 0.617, 8.107], [7.537, 9.067, 8.74], [5.611, 6.534, 8.204], [2.092, 7.518, 5.971], [8.942, 9.605, 8.212], [4.738, 3.371, 6.337], [8.57, 8.44, 12.871], [9.857, 1.187, 9.56], [7.131, 2.637, 7.874], [1.788, 3.089, 7.397], [9.87, 6.179, 12.281], [5.706, 2.26, 7.108], [6.842, 6.506, 5.975], [10.082, 6.426, 16.822], [4.035, 10.238, 10.009], [0.364, 0.635, 10.677], [2.923, 2.163, 13.834], [8.282, 10.494, 17.075], [3.249, 2.807, 12.312], [5.115, 6.426, 10.716], [5.183, 8.682, 11.77], [1.377, 10.016, 10.109], [9.728, 9.562, 13.108], [10.145, 5.036, 11.159], [1.808, 2.898, 5.759], [3.081, 8.616, 6.619], [1.118, 9.426, 16.266], [2.05, 9.072, 22.877], [9.291, 0.468, 19.258], [5.55, 9.07, 22.873], [7.44, 6.551, 17.324], [0.533, 6.524, 18.674], [9.267, 5.323, 19.186], [3.801, 2.673, 22.439], [4.684, 2.617, 18.634], [3.829, 0.803, 18.635], [3.265, 9.25, 14.944], [9.299, 10.48, 14.349], [3.803, 4.142, 21.048], [7.302, 4.141, 21.057], [4.776, 0.056, 15.672], [2.059, 6.63, 22.821], [1.939, 0.154, 19.189], [0.3, 4.145, 21.06], [7.3, 2.668, 22.444], [9.455, 8.22, 18.308], [6.666, 4.244, 16.696], [9.05, 6.628, 22.828], [3.704, 4.288, 18.767], [10.309, 2.344, 19.029], [2.88, 7.964, 10.689], [3.454, 4.083, 16.787], [2.281, 6.357, 16.836], [2.054, 3.821, 22.869], [7.304, 1.416, 20.857], [6.326, 5.87, 15.38], [3.808, 6.671, 20.863], [0.293, 1.419, 20.862], [6.755, 6.783, 13.61], [5.553, 5.26, 21.345], [0.298, 9.391, 21.063], [7.303, 6.669, 20.866], [5.985, 1.298, 16.754], [3.799, 9.391, 21.056], [9.048, 3.82, 22.877], [3.167, 5.44, 15.19], [1.722, 2.689, 16.63], [3.802, 7.922, 22.45], [2.848, 8.237, 16.784], [0.3, 7.924, 22.456], [9.05, 5.261, 21.353], [3.24, 1.26, 16.668], [5.552, 1.377, 22.809], [7.3, 7.921, 22.453], [3.799, 1.416, 20.857], [5.671, 0.149, 19.25], [7.302, 9.388, 21.059], [5.552, 6.627, 22.822], [0.274, 9.86, 18.11], [0.299, 2.673, 22.447], [1.238, 5.858, 14.488], [5.551, 0.004, 21.34], [0.302, 6.672, 20.871], [9.048, 9.072, 22.881], [2.049, 0.008, 21.346], [5.548, 3.819, 22.87], [7.388, 4.784, 18.46], [1.83, 2.942, 18.651], [0.206, 3.894, 16.369], [0.297, 1.347, 17.368], [2.048, 1.381, 22.814], [9.049, 0.008, 21.347], [7.284, 1.048, 18.388], [2.053, 5.261, 21.347], [2.021, 5.377, 19.293], [9.046, 1.378, 22.82], [5.01, 4.54, 14.692], [5.52, 5.135, 19.182], [3.37, 6.732, 12.861], [8.09, 9.9, 15.479], [8.515, 6.678, 13.374], [10.331, 5.314, 15.44], [1.626, 9.855, 14.606], [1.571, 8.241, 18.468], [5.403, 2.353, 12.596], [4.588, 6.862, 15.814], [4.446, 1.715, 14.307], [5.164, 3.056, 16.173], [6.55, 8.701, 13.206], [1.332, 6.92, 12.885], [8.325, 2.861, 18.578], [0.698, 8.835, 13.444], [8.742, 5.568, 14.711], [6.433, 9.798, 14.808], [1.863, 0.969, 13.981], [8.504, 8.205, 15.678]]}, "structure_after_r2SCAN": {"cell_angstrom": [10.5, 10.5, 28.0], "elements": "O Si O Si O O Si Si O Si O Si O O O O Si O O O O Si Si O O O Si O O O O O Si O O O O Si O O O O Si O O Si Si Si O O O Si O O Si O O O O O O Si Si O O O O O Si Si Si Si O O O O O Hf O Hf O Hf O O O O Hf O O O Hf O O O Hf Hf O O O O O Hf O O O Hf O O O O O Hf Hf Hf Hf Hf Hf O O Hf O O O O Hf Hf O Hf O O Hf O Hf O O O O Hf Hf Hf O O O O O Al Al Al Al O Mg O O Mg Mg Mg O O O O O O", "tags": "110001111000001110101000011001101010100010010100000011001001111111111100121211121111221212211211111221221222122112122122212212122222111122121211111111111111111111", "positions_angstrom": [[4.551, 10.139, 17.456], [7.536, 3.821, 10.655], [5.775, 4.204, 5.38], [0.482, 7.724, 6.023], [7.397, 4.171, 7.39], [2.881, 3.659, 9.779], [5.511, 10.208, 10.774], [4.259, 7.535, 11.658], [6.729, 3.69, 11.985], [7.151, 4.893, 5.943], [1.87, 5.605, 8.259], [2.647, 4.184, 8.269], [4.549, 8.046, 6.281], [10.038, 4.964, 7.255], [7.147, 2.702, 9.501], [7.243, 5.227, 9.911], [6.351, 6.496, 9.653], [0.224, 9.252, 5.479], [7.468, 7.705, 9.632], [6.677, 8.81, 7.394], [5.818, 0.762, 11.881], [1.114, 0.074, 5.932], [10.056, 5.0, 5.624], [2.691, 8.866, 8.184], [0.391, 0.531, 7.3], [9.152, 3.948, 11.026], [2.142, 3.366, 11.177], [0.072, 7.45, 7.599], [1.223, 1.496, 5.15], [10.253, 5.962, 9.77], [10.059, 10.638, 11.793], [8.544, 4.627, 5.119], [2.813, 9.345, 9.714], [0.797, 4.043, 5.143], [1.18, 4.616, 11.555], [3.434, 2.932, 5.434], [6.735, 10.112, 9.701], [5.918, 7.465, 6.912], [4.088, 4.281, 7.534], [10.306, 6.548, 5.141], [2.654, 3.874, 14.757], [8.363, 1.619, 7.485], [0.286, 5.98, 8.279], [1.299, 2.018, 11.132], [2.669, 10.062, 5.985], [9.026, 8.023, 17.141], [9.507, 0.617, 8.107], [7.537, 9.067, 8.74], [5.611, 6.534, 8.204], [2.092, 7.518, 5.971], [8.942, 9.605, 8.212], [4.738, 3.371, 6.337], [8.813, 8.718, 12.996], [9.911, 1.243, 9.524], [7.131, 2.637, 7.874], [1.788, 3.089, 7.397], [9.918, 6.346, 12.286], [5.706, 2.26, 7.108], [6.842, 6.506, 5.975], [10.311, 7.032, 16.864], [4.121, 10.283, 9.927], [0.453, 0.756, 10.638], [3.066, 2.589, 13.894], [8.602, 11.096, 17.082], [3.301, 3.094, 12.315], [5.154, 6.529, 10.763], [5.321, 8.83, 11.772], [1.465, 10.125, 10.085], [9.943, 9.869, 13.194], [10.175, 5.179, 11.188], [1.808, 2.898, 5.759], [3.081, 8.616, 6.619], [1.388, 9.978, 16.361], [2.386, 9.782, 22.926], [9.612, 1.12, 19.299], [5.886, 9.78, 22.922], [7.707, 7.129, 17.478], [0.848, 7.124, 18.675], [9.603, 5.938, 19.248], [4.137, 3.383, 22.488], [5.024, 3.214, 18.58], [4.175, 1.377, 18.669], [3.506, 9.774, 15.002], [9.538, 10.89, 14.348], [4.139, 4.852, 21.098], [7.639, 4.851, 21.107], [5.053, 0.612, 15.691], [2.395, 7.339, 22.871], [2.289, 0.775, 19.242], [0.636, 4.855, 21.11], [7.636, 3.378, 22.493], [9.758, 8.832, 18.372], [6.936, 4.809, 16.855], [9.386, 7.338, 22.878], [4.001, 4.865, 18.873], [10.624, 3.0, 19.052], [2.968, 8.092, 10.767], [3.661, 4.73, 16.894], [2.431, 6.977, 16.782], [2.39, 4.531, 22.918], [7.64, 2.126, 20.907], [6.569, 6.378, 15.533], [4.145, 7.38, 20.912], [0.629, 2.129, 20.912], [6.92, 7.153, 13.663], [5.889, 5.97, 21.395], [0.634, 10.101, 21.113], [7.639, 7.379, 20.916], [6.299, 1.839, 16.736], [4.135, 10.1, 21.106], [9.384, 4.53, 22.926], [3.405, 5.986, 15.218], [2.043, 3.282, 16.725], [4.138, 8.632, 22.499], [3.153, 8.797, 16.856], [0.636, 8.634, 22.506], [9.386, 5.971, 21.402], [3.594, 1.899, 16.708], [5.888, 2.087, 22.858], [7.637, 8.631, 22.502], [4.135, 2.126, 20.907], [6.026, 0.79, 19.292], [7.639, 10.098, 21.108], [5.888, 7.336, 22.872], [0.606, 10.46, 18.209], [0.635, 3.383, 22.496], [1.394, 6.228, 14.523], [5.888, 0.714, 21.389], [0.639, 7.381, 20.921], [9.384, 9.782, 22.93], [2.385, 0.718, 21.395], [5.884, 4.528, 22.919], [7.693, 5.385, 18.591], [2.176, 3.535, 18.758], [0.475, 4.473, 16.611], [0.645, 1.932, 17.451], [2.385, 2.091, 22.863], [9.385, 0.718, 21.396], [7.619, 1.662, 18.383], [2.39, 5.971, 21.396], [2.366, 6.033, 19.324], [9.383, 2.088, 22.869], [5.254, 5.052, 14.874], [5.808, 5.749, 19.26], [3.537, 7.001, 12.995], [8.318, 10.44, 15.52], [8.665, 6.969, 13.418], [10.537, 5.815, 15.583], [1.838, 10.316, 14.684], [1.899, 8.835, 18.544], [5.456, 2.488, 12.504], [4.827, 7.408, 15.92], [4.582, 2.059, 14.228], [5.408, 3.623, 16.44], [6.731, 9.079, 13.263], [1.473, 7.276, 12.941], [8.634, 3.471, 18.602], [0.942, 9.216, 13.537], [8.929, 6.022, 14.858], [6.68, 10.32, 14.787], [1.965, 1.446, 14.087], [8.638, 8.748, 15.786]]}, "run_times": ["melt and quench of 2 cells with the learned potential PET-MAD, 64 runs (162 atoms): 2,383 to 5,736 s each on 4 vCPUs (AMD EPYC, Intel Xeon).", "r²SCAN relaxation, 128 runs (162 atoms): 90 to 1,083 s each on 16 vCPUs (AMD EPYC, Intel Xeon).", "HSE06 single point, 4 runs (162 atoms): 473 to 665 s each on 16 vCPUs (AMD EPYC, Intel Xeon)."]}